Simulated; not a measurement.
{"formula": "Y4Ti3O12", "space_group": "P-1", "property": "Seebeck coefficient against doping and temperature", "of": {"carriers": "electrons"}, "method": {"name": "Boltzmann equation at a constant relaxation time, on HSE06's bands with spin–orbit coupling, as our own script fitted them to its levels and r²SCAN's", "program": "The DFT code and BoltzTraP2 26.3.1", "known_error": "In our only tests with gaps over 1 eV in r²SCAN, on three oxides and TiCoSb, whose gaps reach 2.2 eV, it fell short of all 14 measured coefficients, typically by a third. Our checks add no k-points between the lines that a note describes, so a value can occasionally be off by several times what they show, above all where many bands cross near an edge, as in a supercell."}, "notes": ["Each mass is that of one parabolic band with as many electrons and the same conductivity or Seebeck coefficient.", "While one sign of carrier conducts, the coefficient depends on how the relaxation time changes with energy, and not on its length. The second set of values has scattering in proportion to the density of states, which in doped crystals missed measurements by more, nearly always falling short, and sometimes had the wrong sign.", "The highest power factor is sought among the dopings of 10¹⁷ to 10²¹ per cm³ that give the coefficient the carriers' own sign, and leave the Fermi level within 0.5 eV of the gap.", "Doping only moves the Fermi level in the static crystal's bands, which is crude at 10²¹ per cm³. Phonon drag and polarons are left out, and whether the crystal can be so doped or so heated isn't calculated.", "The remaining notes are on the crystal's structure and ground state.", "In a wide-gap oxide of Ti, V, Nb, Ta, Mo or W, the gap in r²SCAN is typically 0 to 15% below the measured edge of absorption, by our tests."], "caution": "Some of these results are doubtful; see the notes after them.", "values": {"net_doping_per_cm3": [1e+18, 1e+19, 1e+20, 1e+21], "seebeck_coefficient_microvolt_per_K": {"300 K": [-717, -518, -319, -111], "600 K": [-755, -557, -358, -156], "900 K": [-782, -584, -385, -185]}, "seebeck_coefficient_with_scattering_by_density_of_states_microvolt_per_K": {"300 K": [-729, -530, -330, -114], "600 K": [-748, -550, -350, -142], "900 K": [-770, -571, -372, -169]}, "seebeck_coefficient_by_axis_microvolt_per_K": {"best conducting": {"300 K": [-716, -517, -317, -106], "600 K": [-748, -549, -350, -146], "900 K": [-772, -574, -375, -173]}, "second": {"300 K": [-769, -571, -376, -201], "600 K": [-836, -638, -439, -236], "900 K": [-849, -651, -452, -249]}, "third": {"300 K": [-668, -469, -267, null], "600 K": [null, null, null, null], "900 K": [-823, -624, -427, -244]}}, "conductivity_over_relaxation_time_1e18_per_ohm_m_s": {"300 K": [0.0027, 0.027, 0.27, 2.4], "600 K": [0.0019, 0.019, 0.19, 1.6], "900 K": [0.0014, 0.014, 0.13, 1.2]}, "conductivity_over_relaxation_time_by_axis_1e18_per_ohm_m_s": {"best conducting": {"300 K": [0.0077, 0.077, 0.76, 6.7], "600 K": [0.0051, 0.051, 0.51, 4.3], "900 K": [0.0035, 0.035, 0.35, 3.0]}, "second": {"300 K": [0.00038, 0.0038, 0.038, 0.42], "600 K": [0.00049, 0.0049, 0.049, 0.52], "900 K": [0.00049, 0.0049, 0.05, 0.5]}, "third": {"300 K": [0.00019, 0.0019, 0.018, null], "600 K": [null, null, null, null], "900 K": [7.3e-05, 0.00072, 0.0072, 0.065]}}, "fermi_level_above_the_conduction_band_bottom_eV": {"300 K": [-0.17, -0.11, -0.05, 0.02], "600 K": [-0.38, -0.26, -0.14, -0.01], "900 K": [-0.61, -0.43, -0.25, -0.06]}, "conductivity_mass_in_electron_masses": {"300 K": [10, 10, 10, 12], "600 K": [15, 15, 15, 17], "900 K": [21, 21, 21, 24]}, "seebeck_mass_in_electron_masses": {"300 K": [5.6, 5.6, 5.5, 4.1], "600 K": [3.8, 3.8, 3.7, 3.2], "900 K": [3.1, 3.1, 3.1, 2.8]}, "highest_power_factor_over_relaxation_time_1e10_W_per_m_K2_s": {"300 K": 4.0, "600 K": 4.2, "900 K": 4.1}, "doping_at_that_power_factor_per_cm3": {"300 K": 4e+20, "600 K": 6e+20, "900 K": 9e+20}, "seebeck_coefficient_at_that_power_factor_microvolt_per_K": {"300 K": -189, "600 K": -196, "900 K": -198}, "gap_of_these_bands_eV": 4.47}, "structure": {"cell": {"a": 6.171, "b": 6.386, "c": 12.791, "alpha": 99.35, "beta": 102.93, "gamma": 96.06}, "sites": [["Y", "2i", 0.1067, 0.1364, 0.4063], ["Y", "2i", 0.2251, 0.3956, 0.688], ["Y", "2i", 0.209, 0.402, 0.1808], ["Y", "2i", 0.3724, 0.709, 0.9569], ["Ti", "2i", 0.0625, 0.1518, 0.8946], ["Ti", "2i", 0.3286, 0.646, 0.443], ["Ti", "2i", 0.4981, 0.9738, 0.7155], ["O", "2i", 0.0242, 0.7765, 0.98], ["O", "2i", 0.0941, 0.4077, 0.8447], ["O", "2i", 0.0914, 0.432, 0.3403], ["O", "2i", 0.0922, 0.8064, 0.4581], ["O", "2i", 0.1742, 0.0315, 0.2148], ["O", "2i", 0.2166, 0.0507, 0.6998], ["O", "2i", 0.4136, 0.5376, 0.0901], ["O", "2i", 0.33, 0.4321, 0.5331], ["O", "2i", 0.3303, 0.0649, 0.9311], ["O", "2i", 0.4083, 0.7129, 0.3139], ["O", "2i", 0.4375, 0.7224, 0.7702], ["O", "2i", 0.4847, 0.1384, 0.419]], "relaxed_in": "r²SCAN", "starting_structure": "a guess, made by putting other elements into a known structure and scaling its cell"}, "ground_state": {"method": "r²SCAN", "program": "dft", "energy_above_hull_meV_per_atom": 57, "magnetic_order": "none"}, "notes_on_the_results": {"notes": ["The electrons are so heavy that they may hop rather than move in bands, which the calculation assumes.", "The bands are r²SCAN's, corrected by a fit to HSE06's own levels at 37 k-points. Near the edges the fit misses a point that is left out of it by about 4 meV, on average.", "The bands have a gap of 4.47 eV, against a gap of 3.26 eV in r²SCAN with spin–orbit coupling.", "The sums count the calculated bands' states within 1.2 eV of the band edges, with BoltzTraP2's limit on the Fermi function's argument (fd._FD_XMAX) set to 60. For the second set, our script finds the mean squared velocity at each energy in bins of 0.005 meV, on up to eight randomly shifted k-meshes.", "BoltzTraP2 interpolated the bands from 328 k-points that symmetry leaves distinct, and misses further points near the edges by about 1 meV. The crystal's lattice planes lie up to 12.2 Å apart, so each k-point near a band edge was put on a line of 12 across the zone, at right angles to those planes. As a check, the sums were repeated with lines of half as many, and with a Fourier series that is smoother from one line to the next, each time with other random shifts. That changes the given tables of Seebeck coefficients and conductivities by 3% or less, with a coefficient's size taken as at least 86 μV/K and at most 500. The values along an axis are null wherever it conducts under 2% as well as the best, since the fit's errors of a few meV can exceed the bands' own dispersion along it.", "The values without an axis are for grains of all orientations side by side. In so low a symmetry the axes are the conductivity's principal ones, which are found anew at each doping and temperature. It can conduct under 5% as well along the second and along the third as it does at best, so the coefficient there is of little use.", "The remaining notes are on the crystal's structure and ground state.", "The crystal's relaxation moved far from the starting structure."]}, "run_times": {"this_property": ["r²SCAN+SOC single point with band energies, 6 runs (38 atoms, 24 k-points): from 23 s (bands at 7 k-points) to 3.1 min (bands at 30 k-points) on 16 vCPUs, summing to 6.1 min.", "Gaussian-process model of a hybrid's correction to the bands, 3 runs: 2 s each on 4 vCPUs (AMD EPYC), summing to 6 s.", "HSE06+SOC single point with band energies, 5 runs (38 atoms, 12 k-points, bands at 6 k-points, light settings): 4.7 to 8.9 min each on 16 vCPUs (Intel Xeon), summing to 32 min.", "r²SCAN+SOC single point with band energies, 5 runs (38 atoms, 24 k-points): from 93 s to 6.4 min (both of those: bands at 49 k-points) on 16 vCPUs (Intel Xeon), summing to 18 min.", "BoltzTraP2, band interpolation and Boltzmann transport, 3 runs (38 atoms, 29 bands): from 25 s (166 irreducible k-points) to 32 s (328 irreducible k-points) on 4 vCPUs (AMD EPYC), summing to 88 s.", "Together these used 15 vCPU-hours."]}}